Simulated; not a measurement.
{"formula": "ScRuCu4", "space_group": "F-43m", "property": "relaxed structure and formation energy", "method": {"name": "r²SCAN", "program": "dft", "known_error": "On alloys and other crystals with few anions or none in our tests, it missed measured formation enthalpies by 0.05 eV per atom and volumes by 1.5% on average. Its competing phases and elements may have used any of our builds. Put on one zero, their energies agreed within 0.13 meV per atom in nine of ten, but about one magnetic run in fifty ended in another state."}, "notes": ["A learned potential took the relaxation's first steps, and DFT finished it. No distortion of lower symmetry was looked for, except any that an order of spins or orbitals brings, so the crystal may be unstable against one.", "The hull is built from a list of measured and predicted phases of these elements, in the same method. Most of those were relaxed by a learned potential and then loosely by DFT, which in a few left the potential's cell as it was.", "In our tests the cohesive energies of 22 transition metals missed by 0.4 eV per atom on average, and a compound carries its elements' errors in proportion.", "The states at the Fermi level are averaged over about 0.1 eV.", "The formation energy is relative to hcp Sc (ferromagnetic in r²SCAN, unlike the real metal; the moments lower that metal by about 40 meV per Sc atom), hcp Ru and fcc Cu.", "Our list of phases has no other structure of this formula, so none was compared."], "structure": {"cell": {"a": 6.81}, "sites": [["Sc", "4a", 0, 0, 0], ["Ru", "4c", 0.25, 0.25, 0.25], ["Cu", "16e", 0.6245, 0.6245, 0.6245]], "relaxed_in": "r²SCAN", "before_relaxation": {"source": "a calculated one from the Alexandria database", "space_group": "F-43m", "cell": {"a": 6.885}, "sites": [["Sc", "4a", 0, 0, 0], ["Ru", "4c", 0.25, 0.25, 0.25], ["Cu", "16e", 0.6245, 0.6245, 0.6245]]}}, "values": {"formation_energy_eV_per_atom": -0.104, "energy_above_hull_meV_per_atom": 86, "cohesive_energy_eV_per_atom": 4.42, "band_gap_eV": 0.0, "states_at_fermi_level_per_eV_per_atom": 0.62, "unenhanced_sommerfeld_coefficient_mJ_per_K2_per_mol_of_atoms": 1.45, "density_g_per_cm3": 8.42, "volume_Å3_per_atom": 13.16, "magnetic_order": "none", "dimensions_of_bonding": 3, "is_polar": false, "nearest_neighbours_Å": {"Cu–Cu": 2.4, "Ru–Cu": 2.82, "Sc–Cu": 2.82}, "neighbours": {"Sc": "12 Cu at 2.82 Å and 4 Ru at 2.95 Å", "Ru": "12 Cu at 2.82 Å and 4 Sc at 2.95 Å", "Cu": "6 Cu (3 at 2.40 and 3 at 2.42 Å), 3 Ru at 2.82 Å and 3 Sc at 2.82 Å [icosahedron]"}, "lowest_mixture_of_other_formulas": [{"formula": "Cu", "share_of_atoms": 0.643}, {"formula": "Sc6Ru5Cu", "space_group": "Immm", "share_of_atoms": 0.286, "formation_energy_eV_per_atom": -0.565, "structure_is_from": "Alexandria"}, {"formula": "ScRu2", "space_group": "P6_3/mmc", "share_of_atoms": 0.071, "formation_energy_eV_per_atom": -0.404, "structure_is_from": "the Materials Project"}], "energy_above_that_mixture_meV_per_atom": 86}, "notes_on_the_results": {"notes": ["No lower state came from starting with parallel or opposed spins."]}, "run_times": {"relaxation_and_ground_state": ["The learned potential PET-MAD, first guess at the structure, which DFT may not use (6 atoms): 9 s on 4 vCPUs (Intel Xeon).", "r²SCAN single point, 9 runs: from 6 s (6 atoms, 8×8×8 k-mesh, light settings) to 40 s (12 atoms, 256 k-points, spin-polarised, light settings) on 4 vCPUs (Intel Xeon), summing to 2.3 min.", "r²SCAN relaxation (6 atoms, 8×8×8 k-mesh, 5 steps): 10 s on 4 vCPUs (Intel Xeon).", "r²SCAN single point with band energies (6 atoms, 8×8×8 k-mesh, bands at 108 k-points): 21 s on 4 vCPUs (Intel Xeon).", "Together these used 12 vCPU-minutes."]}}